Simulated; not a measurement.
{"formula": "Pd3Au3InAl2", "space_group": "P-62m", "property": "plasma frequency and Fermi velocity", "method": {"name": "r²SCAN", "program": "The DFT code and BoltzTraP2 26.3.1", "known_error": "In our tests on 28 metals, its plasma frequencies missed the measured ones by 13% in the median and were mostly too high, most of all in the magnets Fe and FeSn, at 1.7 and 2.6 times the measured."}, "notes": ["BoltzTraP2 interpolated the bands from 315 irreducible k-points. The sums over the Fermi surface are at 300 K, without spin–orbit coupling. The plasma frequency is Drude's, unscreened. All electrons are taken to have one mean free path λ, which isn't calculated. Correlations that make electrons heavier are left out."], "values": {"plasma_frequency_eV": 5.44, "rms_fermi_velocity_1e5_m_per_s": 9.04, "resistivity_times_mean_free_path_1e-16_ohm_m2": 15.9, "lowest_plasma_frequency_eV": 5.29, "highest_plasma_frequency_eV": 5.73, "resistivity_times_mean_free_path_along_best_axis_1e-16_ohm_m2": 13.3, "resistivity_times_mean_free_path_along_worst_axis_1e-16_ohm_m2": 17.6}, "structure": {"cell": {"a": 7.368, "c": 3.133}, "sites": [["Pd", "3f", 0.3748, 0, 0], ["Au", "3g", 0.6896, 0, 0.5], ["In", "1a", 0, 0, 0], ["Al", "2d", "1/3", "2/3", 0.5]], "relaxed_in": "r²SCAN", "starting_structure": "a calculated one from the Alexandria database"}, "ground_state": {"method": "r²SCAN", "program": "dft", "energy_above_hull_meV_per_atom": 81, "magnetic_order": "none"}, "notes_on_the_results": {"notes": ["The plasma frequency is 5.29 eV in the ab plane and 5.73 along c, with a root mean square of 5.44. On their own k-mesh, these sums have 0.23 states per eV and atom at the Fermi level.", "The resistivity times λ is 17.6 × 10⁻¹⁶ Ω m² in the ab plane and 13.3 along c, with a harmonic mean of 15.9."]}, "run_times": {"this_property": ["r²SCAN single point with band energies, 2 runs (9 atoms, 351 k-points): 35 s (bands at 64 k-points) and 49 s (bands at 132 k-points) on 4 vCPUs (Intel Xeon).", "r²SCAN single point with band energies, 3 runs (9 atoms, 351 k-points): from 13 s (bands at 315 k-points) to 29 s (bands at 320 k-points) on 16 vCPUs, summing to 70 s.", "BoltzTraP2, band interpolation and Boltzmann transport, 3 runs (9 atoms): from 8 s (5 bands, 64 irreducible k-points) to 10 s (5 bands, 315 irreducible k-points) on 4 vCPUs (AMD EPYC), summing to 26 s.", "Together these used 26 vCPU-minutes."]}}